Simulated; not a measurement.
{"material": "amorphous SiO₂/largely crystalline HfO₂ with an oxide layer of 75% Te and 25% La", "family": "dipole layers between amorphous silica and largely crystalline hafnia", "design": {"dopant": "Te", "codopant": "La", "share": 25}, "added_cations_1e14_per_cm2": {"La": 1.81, "Te": 5.44}, "method": "Learned potentials made this structure. NEP89 quenched the two films, and PET-MAD relaxed them, and then, with every mass set to 25 u, melted the middle of the stack at 5000 K, held it at 3200 K for 4.5 ps, cooled it to 1400 K in 9 ps and then to 100 K, and relaxed it. r²SCAN at 500 eV (PAW, Γ point, dipole correction) then relaxed it for up to 12 steps, towards 0.12 eV/Å. Atoms tagged 0 stayed where the potentials put them, and those tagged 2 moved as one body. The undoped stacks' and crystalline oxides' values were calculated beforehand in the DFT code, with the same PAW files. A threshold shift is the vacuum step of a blank, which is the same stack with a layer of HfO₂, less this stack's.", "check_against_measurements": "This method missed its check: for six elements, differences between mean shifts were 0.32 V off, where 0.25 was allowed and predicting no change gives 0.44. That supports a large change's direction, and not its size. The other quantities are unchecked. No measured shift was compared for Te.", "limits": "There is no silicon channel, gate metal or fixed charge, and the layer was put at the interface by hand. The potentials have no explicit long-range electrostatics. PET-MAD's energies favour large dipoles more than r²SCAN's do, so it probably exaggerates differences between layers. The slab's free faces can set its gap. The melt's height is fixed by an assumed volume for each oxide, which the added thickness mostly repeats.", "note": "This is one small glass. Its step scatters from glass to glass by 0.6 to 1.2 V, depending on the layer, so only the mean of many is a prediction. A state's shares are as the DFT code divides it among the atoms, and another division would give other shares.", "zero_of_the_shifts": "The blank only adds HfO₂ to HfO₂, which should shift nothing, yet its vacuum step lies 0.26 ± 0.05 V from that of the stack with no layer, for an unknown cause. So the zero of these shifts is unsure by about that much, and those from the blank were mostly more negative than the measured ones.", "threshold_shift_of_all_cells_V": {"mean": -0.716, "standard_error": 0.081, "cells": 128, "mean_from_the_stack_with_no_layer": -0.451}, "r2SCAN": {"vacuum_step_hafnia_less_silica_eV": -0.096, "slab_gap_eV": 3.036, "highest_filled_state_shares": {"O": 0.86, "Si": 0.01, "Hf": 0.03, "Te": 0.11, "La": 0.0}, "lowest_empty_state_shares": {"O": 0.44, "Si": 0.03, "Hf": 0.0, "Te": 0.51, "La": 0.02}, "threshold_shift_V": -1.488, "largest_force_left_eV_per_angstrom": 0.082, "dopants": {"La": {"effective_coordination_number": 6.49, "oxygen_bond_angstrom": 2.444, "share_of_its_oxygens_on_Si": 0.14, "share_of_its_oxygens_on_Hf": 0.79}, "Te": {"effective_coordination_number": 3.09, "oxygen_bond_angstrom": 1.905, "share_of_its_oxygens_on_Si": 0.24, "share_of_its_oxygens_on_Hf": 0.41}}, "Si_O_Si_bridges": 44, "oxygens_on_one_Si": 8, "O_O_bonds": 0}, "structure_from_the_learned_potentials": {"cell_angstrom": [10.5, 10.5, 30.0], "elements": "O O Si O O O O Si O O O Si O O O Si O Si Si O O O O O O O Si O Si Si O O O Si O O Si O Si O Si O O O O Si O O Si O Si O O O O Si O O Si O O Si Si O O Si Si O Si Si O O O Hf O Hf O Hf Hf Hf Hf Hf O O O O O Hf O O O O O O O Hf O Hf O Hf O Hf O O Hf O Hf O Hf O O O Hf O O O O Hf O O O O O Hf O Hf Hf O O O Hf O Hf O O O O Hf O Hf O O O O Te O Te O O Te O O O La O O O O O Te Te O Te O O O La", "tags": "01110110011110011111010011011001010100000110011000001100011110110000110111122212122222121112121122212221112212111122212212121121121111112222212111111111111111111111111", "positions_angstrom": [[8.967, 6.445, 8.314], [10.103, 10.385, 12.86], [2.141, 2.843, 11.602], [5.097, 6.767, 9.857], [9.405, 0.626, 8.201], [10.101, 4.233, 12.848], [9.244, 4.887, 10.433], [9.169, 3.607, 6.446], [5.308, 5.463, 5.487], [8.689, 6.372, 12.56], [8.022, 8.917, 12.71], [7.679, 7.522, 12.023], [3.747, 7.685, 11.814], [7.286, 8.563, 8.078], [1.901, 3.538, 7.727], [0.903, 0.261, 11.97], [8.481, 0.204, 10.792], [2.017, 4.354, 9.08], [9.622, 10.396, 9.63], [2.932, 9.406, 9.839], [4.008, 9.13, 7.567], [3.584, 4.749, 9.313], [6.119, 5.39, 7.919], [0.86, 5.498, 8.988], [4.7, 10.313, 11.504], [7.647, 0.942, 13.307], [3.455, 10.267, 8.563], [7.489, 4.03, 12.166], [3.429, 9.252, 11.375], [6.698, 5.622, 6.368], [3.082, 10.198, 5.405], [0.513, 0.276, 10.387], [2.336, 0.606, 7.739], [8.52, 10.424, 12.421], [7.866, 4.524, 6.02], [1.229, 1.793, 12.414], [9.377, 0.523, 6.574], [7.292, 7.122, 6.012], [1.704, 3.716, 6.125], [3.676, 7.601, 5.272], [1.979, 0.696, 6.144], [2.146, 9.752, 12.27], [6.154, 7.172, 12.379], [3.804, 6.419, 7.451], [4.608, 0.813, 9.085], [5.919, 3.592, 12.034], [5.885, 2.411, 10.856], [8.884, 2.026, 6.121], [8.414, 7.812, 8.989], [9.402, 3.874, 8.031], [4.685, 5.792, 8.643], [0.396, 0.261, 5.996], [1.46, 3.41, 10.27], [8.061, 0.743, 16.148], [2.661, 4.949, 5.562], [9.754, 5.168, 8.936], [0.123, 4.007, 5.763], [7.548, 6.287, 17.451], [8.631, 5.059, 17.411], [5.021, 4.968, 11.738], [7.76, 7.512, 10.421], [7.172, 8.71, 6.444], [8.847, 4.856, 11.983], [3.433, 2.04, 11.168], [8.358, 9.813, 6.075], [4.127, 9.036, 5.951], [3.829, 6.07, 5.869], [2.122, 2.226, 5.568], [4.965, 6.592, 11.463], [4.751, 1.257, 10.661], [5.762, 9.239, 5.778], [9.659, 8.81, 9.279], [9.758, 5.411, 16.364], [7.305, 3.03, 19.387], [1.371, 4.294, 14.992], [3.852, 9.298, 23.194], [0.351, 5.417, 24.674], [2.099, 1.462, 24.297], [3.742, 8.372, 19.284], [7.348, 4.054, 23.204], [5.507, 5.797, 20.617], [2.1, 6.714, 24.302], [9.09, 5.464, 22.722], [7.352, 7.862, 24.728], [9.088, 0.214, 22.71], [0.35, 7.86, 24.724], [3.85, 9.586, 21.078], [0.35, 4.051, 23.199], [3.811, 6.916, 20.85], [3.899, 1.63, 20.814], [5.612, 1.944, 19.019], [5.603, 8.184, 22.913], [2.069, 9.615, 19.224], [2.099, 5.463, 22.718], [4.083, 3.894, 17.148], [0.441, 8.298, 19.506], [7.348, 2.609, 24.726], [7.35, 9.3, 23.194], [9.096, 2.938, 22.91], [9.1, 5.833, 20.649], [9.099, 8.184, 22.91], [0.349, 9.299, 23.195], [7.344, 0.167, 24.668], [0.414, 6.852, 21.019], [5.743, 5.361, 17.19], [0.195, 9.58, 21.067], [9.096, 1.464, 24.296], [5.598, 2.938, 22.912], [2.164, 0.528, 20.62], [5.601, 5.466, 22.72], [9.379, 9.853, 18.698], [2.164, 1.935, 19.075], [0.414, 3.015, 19.361], [0.602, 0.374, 16.705], [3.851, 0.164, 24.667], [2.102, 2.935, 22.907], [0.35, 2.607, 24.719], [9.065, 0.511, 20.59], [5.597, 0.215, 22.708], [3.85, 7.859, 24.724], [3.839, 4.311, 20.992], [2.1, 8.184, 22.91], [2.01, 7.034, 19.056], [5.602, 6.713, 24.306], [7.231, 6.794, 20.684], [3.856, 3.076, 19.282], [5.598, 1.46, 24.297], [9.297, 4.665, 18.904], [5.654, 4.449, 19.108], [0.342, 0.167, 24.667], [5.581, 0.443, 20.557], [2.072, 4.456, 19.054], [2.099, 5.715, 20.653], [7.321, 1.59, 20.853], [2.624, 6.641, 15.094], [3.306, 8.386, 17.186], [7.347, 5.417, 24.684], [9.099, 6.715, 24.306], [3.847, 2.607, 24.726], [3.85, 4.051, 23.201], [2.097, 0.212, 22.714], [5.823, 4.51, 15.342], [3.85, 5.417, 24.676], [5.335, 9.646, 19.016], [4.372, 3.282, 15.189], [2.44, 4.154, 12.546], [9.736, 9.592, 16.791], [7.519, 3.826, 17.314], [5.444, 2.84, 13.351], [7.365, 2.0, 15.002], [2.608, 1.754, 15.669], [0.373, 1.57, 20.825], [5.539, 1.743, 15.669], [7.221, 8.268, 18.847], [9.27, 7.252, 19.216], [0.315, 4.304, 21.017], [5.336, 7.009, 15.962], [9.088, 2.044, 19.122], [5.193, 6.878, 18.734], [3.872, 8.044, 15.466], [0.81, 2.115, 15.706], [7.426, 9.614, 20.923], [1.162, 5.26, 13.454], [7.46, 4.285, 21.003], [0.398, 8.187, 17.274], [0.58, 3.158, 17.244], [1.412, 5.763, 17.048]]}, "structure_after_r2SCAN": {"cell_angstrom": [10.5, 10.5, 30.0], "elements": "O O Si O O O O Si O O O Si O O O Si O Si Si O O O O O O O Si O Si Si O O O Si O O Si O Si O Si O O O O Si O O Si O Si O O O O Si O O Si O O Si Si O O Si Si O Si Si O O O Hf O Hf O Hf Hf Hf Hf Hf O O O O O Hf O O O O O O O Hf O Hf O Hf O Hf O O Hf O Hf O Hf O O O Hf O O O O Hf O O O O O Hf O Hf Hf O O O Hf O Hf O O O O Hf O Hf O O O O Te O Te O O Te O O O La O O O O O Te Te O Te O O O La", "tags": "01110110011110011111010011011001010100000110011000001100011110110000110111122212122222121112121122212221112212111122212212121121121111112222212111111111111111111111111", "positions_angstrom": [[8.967, 6.445, 8.314], [10.115, 10.337, 12.825], [2.139, 2.837, 11.608], [5.094, 6.767, 9.852], [9.405, 0.626, 8.201], [10.065, 4.172, 12.838], [9.241, 4.883, 10.428], [9.169, 3.607, 6.446], [5.308, 5.463, 5.487], [8.704, 6.365, 12.551], [8.005, 8.914, 12.706], [7.684, 7.511, 12.024], [3.761, 7.694, 11.805], [7.286, 8.563, 8.078], [1.901, 3.538, 7.727], [0.909, 0.252, 11.954], [8.491, 0.18, 10.771], [2.014, 4.351, 9.087], [9.634, 10.386, 9.625], [2.944, 9.399, 9.833], [4.008, 9.13, 7.567], [3.583, 4.746, 9.297], [6.119, 5.39, 7.919], [0.86, 5.498, 8.988], [4.715, 10.316, 11.493], [7.679, 0.973, 13.251], [3.455, 10.267, 8.563], [7.46, 4.048, 12.147], [3.448, 9.257, 11.372], [6.698, 5.622, 6.368], [3.082, 10.198, 5.405], [0.531, 0.266, 10.365], [2.336, 0.606, 7.739], [8.528, 10.412, 12.404], [7.866, 4.524, 6.02], [1.222, 1.78, 12.405], [9.377, 0.523, 6.574], [7.292, 7.122, 6.012], [1.704, 3.716, 6.125], [3.676, 7.601, 5.272], [1.979, 0.696, 6.144], [2.164, 9.762, 12.256], [6.163, 7.142, 12.372], [3.804, 6.419, 7.451], [4.608, 0.813, 9.085], [5.898, 3.586, 12.024], [5.88, 2.424, 10.821], [8.884, 2.026, 6.121], [8.414, 7.812, 8.989], [9.402, 3.874, 8.031], [4.685, 5.792, 8.643], [0.396, 0.261, 5.996], [1.467, 3.396, 10.264], [8.308, 0.73, 15.985], [2.661, 4.949, 5.562], [9.754, 5.168, 8.936], [0.123, 4.007, 5.763], [7.476, 5.929, 17.51], [8.555, 4.701, 17.43], [4.996, 4.963, 11.721], [7.762, 7.52, 10.419], [7.172, 8.71, 6.444], [8.84, 4.84, 11.985], [3.423, 2.026, 11.157], [8.358, 9.813, 6.075], [4.127, 9.036, 5.951], [3.829, 6.07, 5.869], [2.122, 2.226, 5.568], [4.962, 6.583, 11.462], [4.754, 1.263, 10.661], [5.762, 9.239, 5.778], [9.669, 8.803, 9.251], [9.674, 5.047, 16.366], [7.209, 2.683, 19.422], [1.323, 3.992, 14.984], [3.759, 8.953, 23.231], [0.257, 5.072, 24.71], [2.006, 1.117, 24.334], [3.649, 8.036, 19.331], [7.254, 3.709, 23.241], [5.409, 5.45, 20.665], [2.007, 6.369, 24.339], [8.997, 5.119, 22.759], [7.259, 7.517, 24.765], [8.995, -0.131, 22.747], [0.257, 7.515, 24.761], [3.76, 9.254, 21.111], [0.256, 3.706, 23.236], [3.713, 6.58, 20.897], [3.814, 1.296, 20.854], [5.523, 1.586, 19.047], [5.51, 7.839, 22.95], [1.97, 9.266, 19.282], [2.006, 5.118, 22.755], [4.031, 3.587, 17.156], [0.35, 7.944, 19.556], [7.254, 2.264, 24.763], [7.256, 8.955, 23.231], [9.003, 2.593, 22.947], [9.011, 5.482, 20.689], [9.006, 7.839, 22.947], [0.255, 8.954, 23.232], [7.251, -0.178, 24.705], [0.332, 6.515, 21.063], [5.644, 5.08, 17.253], [0.09, 9.239, 21.095], [9.002, 1.118, 24.333], [5.505, 2.592, 22.949], [2.072, 0.186, 20.666], [5.508, 5.121, 22.757], [9.27, 9.522, 18.711], [2.078, 1.585, 19.123], [0.325, 2.661, 19.401], [0.589, 0.002, 16.748], [3.758, -0.181, 24.704], [2.008, 2.59, 22.944], [0.257, 2.262, 24.756], [8.971, 0.185, 20.647], [5.504, -0.13, 22.745], [3.757, 7.514, 24.761], [3.753, 3.969, 21.022], [2.007, 7.839, 22.947], [1.914, 6.683, 19.082], [5.508, 6.368, 24.343], [7.134, 6.444, 20.727], [3.773, 2.72, 19.324], [5.504, 1.115, 24.334], [9.232, 4.323, 18.915], [5.582, 4.103, 19.145], [0.248, -0.178, 24.704], [5.492, 0.098, 20.598], [1.99, 4.104, 19.086], [2.009, 5.371, 20.692], [7.22, 1.264, 20.896], [2.632, 6.314, 15.17], [3.192, 8.079, 17.236], [7.253, 5.072, 24.721], [9.005, 6.37, 24.343], [3.753, 2.262, 24.763], [3.757, 3.706, 23.238], [2.004, -0.133, 22.751], [5.699, 4.343, 15.354], [3.756, 5.072, 24.713], [5.244, 9.298, 19.058], [4.368, 3.01, 15.191], [2.413, 4.149, 12.547], [9.677, 9.283, 16.834], [7.442, 3.472, 17.307], [5.4, 2.797, 13.303], [7.46, 1.985, 14.975], [2.591, 1.443, 15.744], [0.281, 1.236, 20.871], [5.657, 1.553, 15.582], [7.141, 7.925, 18.911], [9.184, 6.899, 19.266], [0.225, 3.964, 21.042], [5.302, 6.81, 16.086], [8.996, 1.699, 19.168], [5.09, 6.531, 18.784], [3.818, 7.765, 15.547], [0.794, 1.731, 15.759], [7.335, 9.284, 20.951], [1.121, 5.119, 13.576], [7.39, 3.941, 21.028], [0.275, 7.854, 17.292], [0.51, 2.79, 17.275], [1.33, 5.363, 17.105]]}, "run_times": ["melt and quench of 2 cells with the learned potential PET-MAD, 64 runs (167 atoms): 2,096 to 5,328 s each on 4 vCPUs (AMD EPYC, Intel Xeon).", "r²SCAN relaxation, 128 runs (167 atoms): 142 to 1,165 s each on 16 vCPUs (AMD EPYC, Intel Xeon).", "HSE06 single point, 4 runs (167 atoms): 651 to 1,505 s each on 16 vCPUs (AMD EPYC, Intel Xeon)."]}